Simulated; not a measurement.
{"formula": "Ca7Ge2NbN9", "space_group": "P2_1/m", "property": "vacancy", "of": {"defect": "Ca vacancy", "site": ["Ca", "2e", 0.0869, 0.25, 0.2006], "charge": 0}, "method": {"name": "r²SCAN supercell, relaxed in a fixed cell", "program": "dft", "known_error": "In 25 pure metals the vacancy's energy was 0.3 eV from the measured one on average and up to 1.1 eV off, and five vacancies other than O's in compounds with a gap were 0.2 to 1.1 eV too low; no alloy or metallic compound was checked, and of magnetic compounds only two oxides, whose O vacancies were 0.3 and 0.9 eV too high."}, "notes": ["It is in a supercell of 76 atoms that repeats every 10.6 Å.", "In the compound the chemical potential of Ca is at most its element's, and wherever it is lower, the vacancy costs less by as much.", "Only the neutral defect was calculated, though in a crystal with a gap a charged one may cost less.", "An element's sites are numbered in the order in which the structure lists them.", "The remaining notes are on the crystal's structure and ground state.", "The gap in r²SCAN is typically 20 to 30% too narrow, by our tests."], "caution": "Some of these results are doubtful; see the notes after them.", "structure": {"cell": {"a": 6.064, "b": 10.076, "c": 9.06, "beta": 92.86}, "sites": [["Ca", "2e", 0.0869, 0.25, 0.2006], ["Ca", "4f", 0.0687, 0.5767, 0.1701], ["Ca", "4f", 0.2482, 0.0769, 0.5063], ["Ca", "4f", 0.4288, 0.5602, 0.835], ["Ge", "2e", 0.3202, 0.25, 0.945], ["Ge", "2e", 0.5445, 0.25, 0.7211], ["Nb", "2e", 0.7219, 0.25, 0.4355], ["N", "2e", 0.2301, 0.25, 0.7361], ["N", "2e", 0.4444, 0.25, 0.3316], ["N", "2e", 0.6371, 0.25, 0.9274], ["N", "4f", 0.117, 0.6011, 0.6575], ["N", "4f", 0.2275, 0.0926, 0.0246], ["N", "4f", 0.36, 0.6042, 0.3747]], "relaxed_in": "r²SCAN", "starting_structure": "a guess, made by putting other elements into another crystal's structure, and relaxing or resizing it with learned potentials"}, "values": {"formation_energy_with_its_atom_put_in_its_element_eV": 6.06, "the_same_with_no_atom_moved_eV": 6.72, "element_as": "fcc Ca (space group Fm-3m)", "change_of_net_moment_muB": 1.9}, "ground_state": {"method": "r²SCAN", "program": "dft", "energy_above_hull_meV_per_atom": 0, "magnetic_order": "none"}, "notes_on_the_results": {"notes": ["Those differ slightly, which adds to the error of any difference between the runs, and can by itself fail a check.", "Of the sites that DFT relaxed, the cheapest is Ca1.", "Relaxing moves the nearest atoms: 5 N by 0.10 Å outwards on average; 1 Ge by 0.15 Å inwards.", "The crystal's gap in r²SCAN is 2.63 eV, and the vacancy leaves 1.0 empty states in it, about 0.6 eV above the valence band, and 1.0 holes in the valence band or near it. Electrons or holes crowd the band of so small a cell, and an estimate of that, 0.02 eV, has been taken off the energy.", "Many real oxides, nitrides and halides trap a hole on one or two anions beside a cation's vacancy, and a functional without exact exchange tends to spread it. So such a vacancy's empty levels may lie much deeper in the gap, and nothing here shows that it is a shallow acceptor.", "A learned potential (PET-OMat) gave DFT its first guesses, and found no other low minimum by pushing the atoms around this vacancy. 12 further starting structures for DFT, on three of the sites, had a new bond between two of the vacancy's anions. Those gave no clearly lower form. Also relaxed: Ca4 from its first guess, at the same energy (its largest move is N's 0.32 Å); Ca1 from a starting structure with bonded anions, 0.04 eV higher (its largest move is N's 1.64 Å, its shortest new contact is N–N at 1.43 Å and its highest filled level lies about 0.4 eV above the valence band); Ca2 from its first guess, 0.34 eV higher (its largest move is Ca's 0.32 Å); Ca4 from a starting structure with bonded anions, 0.42 eV higher; Ca3, 0.51 eV higher; Ca1 from a starting structure with bonded anions, 0.75 eV higher; Ca4 from a starting structure with bonded anions, 1.02 eV higher; Ca2 from a starting structure with bonded anions, 1.49 eV higher; Ca4 from a starting structure with bonded anions, 1.53 eV higher; Ca2 from a starting structure with bonded anions, 1.73 eV higher; Ca2 from a starting structure with bonded anions, 2.14 eV higher."]}, "run_times": {"this_property": ["The learned potential PET-OMat, relaxations of a supercell with a vacancy (75 atoms, 4 defect positions): 2.7 min on 16 vCPUs (AMD EPYC).", "r²SCAN relaxation in a fixed cell, 32 runs (9 k-points): from 33 s (75 atoms, 6 steps) to 5.6 min (75 atoms, spin-polarised, 12 steps) on 16 vCPUs, summing to 54 min.", "r²SCAN single point, 52 runs: from 12 s (38 atoms, 32 k-points) to 99 s (75 atoms, 9 k-points, spin-polarised) on 16 vCPUs, summing to 50 min.", "r²SCAN single point (38 atoms, 18 k-points): 19 s on 4 vCPUs (AMD EPYC).", "r²SCAN single point, 6 runs (75 atoms, 9 k-points, spin-polarised): 2.7 to 7.8 min each on 16 vCPUs, summing to 29 min.", "Together these used 36 vCPU-hours.", "Its runs, timed or not, include those on the perfect crystal, but not any shared ones behind its element's energy."]}}